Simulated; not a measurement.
{"formula": "TlSmSe2", "space_group": "R-3m", "property": "effective masses", "method": {"name": "r²SCAN+rVV10 without spin–orbit coupling or phonons, as the bare bands' conductivity masses, averaged over each edge's carriers at 300 K", "program": "Our DFT code and BoltzTraP2 26.3.1", "known_error": "We have no test with 4f electrons in the core, and in our tests against HSE06 with spin–orbit coupling, r²SCAN's mean masses were 8% off for the electrons of 12 semiconductors and 13% off for the holes of nine, which were mostly too light."}, "notes": ["A carrier's mass is the harmonic mean over directions.", "The distance to the next band is the least at one k-point, among the states within 0.1 eV of the edge.", "Spin–orbit coupling on its heavy atoms can change the masses markedly.", "Real 4f levels, which are left out, can lie within the gap, and then take the place of a band edge.", "Coordinates of k are in the reciprocal axes of the conventional cell.", "The remaining notes are on the crystal's structure and ground state.", "Sm is calculated as trivalent, with its 4f electrons held in the core, so their moment and levels are left out. Its PAW file is pslibrary's, regenerated with an added f projector that was set by agreement with VASP.", "The gap in r²SCAN+rVV10 is typically 20 to 30% too narrow, by our tests.", "The ground state's values with spin–orbit coupling are our DFT code's without it, plus the changes that VASP finds in r²SCAN, since our DFT code can't add it with our PAW files that hold 4f electrons in the core."], "structure": {"cell": {"a": 4.217, "c": 23.036}, "sites": [["Tl", "3a", 0, 0, 0], ["Sm", "3b", 0, 0, 0.5], ["Se", "6c", 0, 0, 0.2369]], "relaxed_in": "r²SCAN+rVV10", "starting_structure": "a calculated one from the Materials Project"}, "values": {"electron_mass_mₑ": 0.71, "electron_masses_by_direction_mₑ": {"in the ab plane": 0.5, "along c": 5.8}, "electron_density_of_states_mass_mₑ": 2.7, "effective_density_of_conduction_states_at_300_K_per_cm3": 1.1e+20, "conduction_bottom_at": "zone-boundary point k = (0, 0.5, 1)", "distance_to_the_next_conduction_band_eV": 0.37, "hole_mass_mₑ": 0.28, "hole_masses_by_direction_mₑ": {"in the ab plane": 0.4, "along c": 0.18}, "hole_density_of_states_mass_mₑ": 0.29, "effective_density_of_valence_states_at_300_K_per_cm3": 4e+18, "valence_top_at": "zone-boundary point k = (0, 0, 1.5)", "distance_to_the_next_valence_band_eV": 1.03}, "ground_state": {"method": "r²SCAN+rVV10", "program": "our DFT code", "energy_above_hull_meV_per_atom": 0, "magnetic_order_without_4f_moments": "none"}, "run_times": {"this_property": ["Our DFT code, r²SCAN+rVV10 single point with band energies, 6 runs (4 atoms, 100 k-points): from 5 s (bands at 58 k-points) to 16 s (bands at 320 k-points) on 4 vCPUs (AMD EPYC), summing to 61 s.", "BoltzTraP2, band interpolation and Boltzmann transport (4 atoms, 3 bands, 571 irreducible k-points): 50 s on 4 vCPUs (Intel Xeon).", "Together these used 7.4 vCPU-minutes."]}}